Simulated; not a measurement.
{"formula": "KNaTeF6", "space_group": "P312", "property": "effective masses", "method": {"name": "r²SCAN without spin–orbit coupling or phonons, as the bare bands' conductivity masses, averaged over each edge's carriers at 300 K", "program": "The DFT code and BoltzTraP2 26.3.1", "known_error": "We have no test on bands as narrow as its holes', whose masses depend strongly on the functional, and whose real carriers often hop as small polarons, while in our tests the electrons' masses of 12 semiconductors were 8% off HSE06's."}, "notes": ["A carrier's mass is the harmonic mean over directions.", "The distance to the next band is the least at one k-point, among the states within 0.1 eV of the edge.", "Spin–orbit coupling on its heavy atoms can change the masses markedly.", "Coordinates of k are in the reciprocal axes of the conventional cell.", "The remaining notes are on the crystal's structure and ground state.", "The gap of a halide in r²SCAN is typically 25 to 35% too narrow, by our tests.", "With spin–orbit coupling a gap in r²SCAN is usually too narrow, so it needn't be nearer the real one than the gap without."], "values": {"electron_mass_mₑ": 1.8, "electron_masses_by_direction_mₑ": {"in the ab plane": 1.8, "along c": 1.7}, "electron_density_of_states_mass_mₑ": 1.7, "effective_density_of_conduction_states_at_300_K_per_cm3": 5.4e+19, "conduction_bottom_at": "A", "distance_to_the_next_conduction_band_eV": 1.07, "hole_mass_mₑ": 19, "hole_masses_by_direction_mₑ": {"in the ab plane": 14, "along c": 44}, "hole_density_of_states_mass_mₑ": 27, "effective_density_of_valence_states_at_300_K_per_cm3": 3.5e+21, "valence_top_at": "near k = (0.32, 0.31, 0.04)", "distance_to_the_next_valence_band_eV": 2.73}, "structure": {"cell": {"a": 5.898, "c": 5.419}, "sites": [["K", "1a", 0, 0, 0], ["Na", "1d", "1/3", "2/3", 0.5], ["Te", "1f", "2/3", "1/3", 0.5], ["F", "6l", 0.381, 0.0277, 0.7097]], "relaxed_in": "r²SCAN", "starting_structure": "a calculated one from the Alexandria database"}, "ground_state": {"method": "r²SCAN", "program": "dft", "energy_above_hull_meV_per_atom": 97, "magnetic_order": "none"}, "run_times": {"this_property": ["r²SCAN single point with band energies, 3 runs (9 atoms, 80 k-points): from 5 s (bands at 1 k-point) to 16 s (bands at 146 k-points) on 4 vCPUs (AMD EPYC), summing to 31 s.", "r²SCAN single point with band energies, 2 runs (9 atoms, 80 k-points, bands at 320 k-points): 7 to 35 s each on 16 vCPUs.", "BoltzTraP2, band interpolation and Boltzmann transport (9 atoms, 2 bands, 158 irreducible k-points): 3 s on 4 vCPUs (Intel Xeon).", "Together these used 13 vCPU-minutes."]}}